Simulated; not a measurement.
{"formula": "HfCuIn", "space_group": "P6_3mc", "property": "electric field gradients and quadrupole couplings", "method": {"name": "r²SCAN", "program": "dft", "known_error": "In our tests on 74 crystals, 83 quadrupole couplings of various elements lay typically 10% from the measured ones, and within 25% four times in five, though small ones can be far off."}, "notes": ["The gradients are for atoms at rest. Vzz is the tensor's principal value of largest size. A coupling is the size of eQVzz/h, for the isotope's tabulated quadrupole moment Q (Stone, IAEA, INDC(NDS)-0833, 2021).", "Spin–orbit coupling is left out, which can move the gradients at and beside Hf and In. In our tests it moved some heavy elements' by next to nothing, and Bi's in Bi₂Se₃ by over half."], "caution": "Some of these results are doubtful; see the notes after them.", "values": {"sites": {"Hf": {"Vzz_1e21_V_per_m2": -19.2, "asymmetry": 0.0, "isotope": "177Hf", "quadrupole_coupling_size_MHz": 1567, "highest_NQR_line_MHz": 336}, "Cu": {"Vzz_1e21_V_per_m2": -0.13, "asymmetry": 0.0, "Vzz_axis": "along c (towards a neighbouring In)", "isotope": "63Cu", "quadrupole_coupling_size_MHz": 0.695, "highest_NQR_line_MHz": 0.348}, "In": {"Vzz_1e21_V_per_m2": 7.56, "asymmetry": 0.0, "isotope": "115In", "quadrupole_coupling_size_MHz": 141, "highest_NQR_line_MHz": 23.5}}}, "structure": {"cell": {"a": 4.392, "c": 6.668}, "sites": [["Hf", "2a", 0, 0, 0], ["Cu", "2b", "1/3", "2/3", 0.1697], ["In", "2b", "1/3", "2/3", 0.7631]], "relaxed_in": "r²SCAN", "starting_structure": "a calculated one from the Alexandria database"}, "ground_state": {"method": "r²SCAN", "program": "dft", "energy_above_hull_meV_per_atom": 34, "magnetic_order": "none"}, "notes_on_the_results": {"notes": ["At Cu, a coarser mesh of k-points changes the gradient by 17%.", "By Löwdin's projections, Cu's d orbitals hold 9.66 electrons, and dxy + dx²−y² − (dxz + dyz)/2 − dz² is −0.05, with z along the axis of Vzz. These counts move charge from anions to cations, so they compare only between sites with like neighbours, and to about 0.03 electron. A positive imbalance makes Vzz more positive, but uneven p orbitals, which aren't counted, often outweigh it.", "At Hf and In, a coarser mesh of k-points may change the gradient by up to a quarter, or by 0.04 × 10²¹ V/m² where it is small."]}, "run_times": {"this_property": ["r²SCAN single point with electric field gradients, 2 runs (6 atoms): 78 s (2,250 k-points) and 2.1 min (4,332 k-points) on 4 vCPUs (Intel Xeon).", "r²SCAN single point (6 atoms, 968 k-points): 57 s on 4 vCPUs (Intel Xeon).", "Together these used 17 vCPU-minutes."]}}